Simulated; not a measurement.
{"property": "XPS core-level shifts at a defect", "host": "monoclinic HfO₂", "formula": "HfO2", "space_group": "P2_1/c", "defect": "an interstitial Ti", "symbol": "Ti_i(+2)", "charge": 2, "series": ["Core-level shifts of Ti in monoclinic HfO₂", "Core-level shifts of the host's atoms around an interstitial guest in monoclinic HfO₂"], "method": "Every value is calculated by DFT, and not measured, in the plane-wave PAW program VASP 6.6.1. The cell has 144 sites, on a lattice from r²SCAN in our DFT code, with one mean-value k-point, a cutoff of 410 eV and the PAW files Hf_sv_GW, O and Ti_sv. The start is the lowest state of this charge in an earlier search of many sites, shapes and spins, in r²SCAN and HSE06. Its relaxation is in the meta-GGA r²SCAN, as a closed shell. That state's bonds, charges and core levels are used to choose at most three atoms, within 5.5 Å of the defect. On that structure, r²SCAN, the screened hybrid HSE06 and the GGA PBEsol give each one's binding energy as the difference of two total energies (ΔSCF), without and with a whole core hole. Its electron leaves the cell, the valence electrons relax, and the atoms and the other core electrons are held. The hole has no spin, and there is no spin–orbit coupling. Such an energy holds a constant of the PAW file, so only its shift is given, from a reference in the same supercell. Our own code aligns each cell with the perfect one by its far atoms' core levels, and takes out the potential of a charged defect's images, as Kumagai and Oba's point charges (Phys. Rev. B 89, 195205) in the crystal's calculated static permittivity. Bader charges are from critic2, with the smooth valence density summed in the whole density's basins, so they can differ from all-electron ones. The warm-ups start from neutral atoms' density, which in a charged cell draws a harmless warning from VASP's mixer (BRMIX).", "definitions": "A positive shift is to a higher binding energy. It's that between two peaks of one sample, with one Fermi level, in the limit of few defects. A defect that moves the Fermi level also moves all the peaks together, which isn't counted. A charged defect's own potential is counted, with no screening by free carriers or by a nearby defect of the other sign. The initial-state part is from the Kohn–Sham core level in the ground state, and the screening part is the rest, which is negative where the electrons screen the hole better than at the reference. The final state is the one that an SCF with a closed shell reached, and there are no satellites, widths or intensities. Few atoms lie beside a dilute defect, so a shift doesn't show that its peak could be seen. A small v is a vacancy.", "lab_check": "This method missed its lab check, whose mark was a mean miss of 25%. On 36 shifts of a host's atom with one or two known bonds changed, r²SCAN's mean miss was 0.63 eV, or 56% of the measured shifts' mean size (59% in HSE06 and 52% in PBEsol). Of the 34 that were measured at 0.3 eV or more, it gave 33 the right sign and 1 almost no shift, but it gave the smaller shift of Si–H in silicon the wrong sign. All are lines of O, C, Si, Ge or As, so no metal's line was checked, and none was measured at a lone defect in a bulk crystal. They are of the same bond at a surface, at an interface or in a film, where its strain, screening and charge differ. Our shift was too large in 13 of the 14 where our defect was charged (mostly O–H), and too small in 15 of the 22 where it was neutral. On 6 shifts between two forms of a guest, mostly in heavily doped or implanted samples, r²SCAN's mean miss was 2.55 eV (89%), with every sign right. Most of that miss is from two shifts in SiO₂ between forms of opposite charge, which it made about 2.5 times too large.", "known_error": "In our tests in r²SCAN, a cell about twice as large moved 35 shifts at 16 charged defects by a mean 0.02 eV (1.5% of their mean size) and at most 0.08, and 12 shifts at 6 neutral ones by a mean 0.04 eV (6%) and at most 0.15, at a deep defect in silicon. A cutoff of 600 eV with harder PAW files for the light elements moved 20 shifts by a mean 0.01 eV (0.7%). Like atoms' core levels in the perfect cells differ by up to 0.04 eV, and mostly by under 0.01, so a shift of under 0.1 eV means little. Searching 47 defects again, with three times the random moves, found a state that was over 0.1 eV lower at 5 of their 154 stable charges (3%), all in oxides.", "notes": ["In the search for starts, another spin was too close to this closed shell to tell which is lower.", "In our tests on a few gas molecules, this PAW file for Hf, with its frozen core, made Hf 4f shifts from the HfO₂ molecule's line about 0.3 eV (19%) larger than all-electron ΔSCF's in PySCF."], "lines": [{"line": "Ti 2p", "atom": "Ti1", "which": "the defect's own Ti", "neighbours_in_r²SCAN": "6 O at 1.93 to 2.50 Å and 2 Hf at 2.53 Å", "Bader_charge_in_r²SCAN_e": 1.62, "against": "the line of Ti_Hf(0) in the same crystal", "shift_eV": {"r²SCAN": -2.71, "HSE06": -3.49, "PBEsol": -2.28}, "agreement_between_methods": "The three methods agree on the sign. They span 1.21 eV, or 43% of their mean size.", "parts_in_r²SCAN_eV": {"initial_state": -2.88, "screening": 0.17}, "alignment_and_images_included_in_r²SCAN_eV": 0.54, "reference_sites_in_r²SCAN": [{"neighbours": "7 O at 1.89 to 2.31 Å", "Bader_charge_e": 2.32}]}, {"line": "O 1s", "atom": "O2", "which": "the O whose bonds the defect changes most, or one of several such, which is on or near a site of its own, 1.9 Å from the nearest part of the defect", "neighbours_in_r²SCAN": "1 Ti at 1.93 Å and 3 Hf at 2.16 to 2.25 Å", "Bader_charge_in_r²SCAN_e": -1.31, "against": "the line of O on the same kind of site in the perfect crystal", "shift_eV": {"r²SCAN": 1.05, "HSE06": 1.05, "PBEsol": 1.06}, "shift_from_the_mean_line_of_all_its_sites_eV": {"r²SCAN": 0.81, "HSE06": 0.79, "PBEsol": 0.82}, "agreement_between_methods": "The three methods agree on the sign. They span 0.01 eV, or 1% of their mean size.", "parts_in_r²SCAN_eV": {"initial_state": 1.18, "screening": -0.13}, "alignment_and_images_included_in_r²SCAN_eV": 0.49, "reference_sites_in_r²SCAN": [{"share": 0.5, "neighbours": "4 Hf at 2.14 to 2.25 Å", "Bader_charge_e": -1.35, "shift_from_the_mean_eV": 0.24}, {"is_this_atom's": true, "share": 0.5, "neighbours": "3 Hf at 2.04 to 2.14 Å", "Bader_charge_e": -1.29, "shift_from_the_mean_eV": -0.24}]}, {"line": "Hf 4f", "atom": "Hf8", "which": "the Hf whose bonds the defect changes most, or one of several such, which is on or near a site of its own, 2.5 Å from the nearest part of the defect", "neighbours_in_r²SCAN": "7 O at 2.07 to 2.25 Å and 1 Ti at 2.53 Å", "Bader_charge_in_r²SCAN_e": 2.46, "against": "the line of Hf in the perfect crystal", "note": "With the hole the far atoms feel only part of the charge that they do of a hole in the perfect crystal (60% in r²SCAN, 62% in HSE06 and 60% in PBEsol). So some charge may have fallen towards that hole, or another final state may lie close by, and this shift is less sure.", "shift_eV": {"r²SCAN": -0.43, "HSE06": -0.36, "PBEsol": -0.4}, "agreement_between_methods": "The three methods agree on the sign. They span 0.07 eV, or 18% of their mean size.", "parts_in_r²SCAN_eV": {"initial_state": 0.06, "screening": -0.49}, "alignment_and_images_included_in_r²SCAN_eV": 0.48, "reference_sites_in_r²SCAN": [{"neighbours": "7 O at 2.04 to 2.25 Å", "Bader_charge_e": 2.65}]}], "structure_in_r²SCAN": {"shape": "One Ti lies between the sites, with 6 O at 1.93 to 2.50 Å and 2 Hf at 2.53 Å.", "largest_force_eV_per_Å": 0.02, "triplet_above_the_closed_shell_at_this_structure_and_k_point_eV": 0.43, "nearest_and_most_shifted_atoms": {"columns": "atom, x, y and z (Å from the defect's middle), Bader charge (e), and initial-state shift (eV; Hf 4f, O 1s and Ti 2p) from its own site in the perfect crystal, or for one of the defect's own atoms from its reference", "rows": ["Ti1 0.000 0.000 0.000 +1.62 -2.88", "O2 0.101 0.829 1.736 -1.31 +1.18", "O3 -0.091 -0.834 -1.735 -1.31 +1.18", "O4 -0.509 -1.748 0.855 -1.32 +0.94", "O5 0.519 1.747 -0.854 -1.32 +0.94", "O6 -2.173 1.202 0.102 -1.38 +0.69", "O7 2.185 -1.208 -0.101 -1.37 +0.69", "Hf8 -1.866 -0.259 1.689 +2.46 +0.06", "Hf9 1.873 0.254 -1.685 +2.46 +0.06", "Hf10 -1.305 -2.505 -1.091 +2.64 +0.60", "Hf11 1.314 2.500 1.092 +2.64 +0.60", "O12 -2.818 -1.288 -0.075 -1.36 +0.43", "O13 2.828 1.284 0.078 -1.36 +0.43", "Hf14 -1.245 2.844 -1.109 +2.64 +0.34", "Hf15 1.255 -2.848 1.110 +2.64 +0.34", "O16 -1.855 1.329 -2.501 -1.36 +0.36"]}, "references": {"Ti_Hf(0)": "One Ti lies on a 7-fold site of Hf, with 7 O at 1.89 to 2.31 Å."}, "primitive_cell_Å": ["5.1136 0.0000 -0.0068", "0.0000 5.1816 0.0000", "-0.8647 0.0000 5.2237"], "supercell_matrix": [[-1, 2, -1], [1, 2, 1], [2, -1, -1]], "nearest_image_Å": 12.4}, "run_times": ["r²SCAN relaxation in VASP, with core levels and a triplet's single point, 2 runs (144 to 145 atoms): 769 to 1,113 s each on 16 vCPUs (AMD EPYC).", "r²SCAN relaxation of the perfect cell in VASP, with core levels and Bader charges (144 atoms): 341 s on 16 vCPUs (AMD EPYC).", "r²SCAN single point in VASP, and its Bader charges in critic2, 3 runs (144 to 145 atoms): 274 to 400 s each on 16 vCPUs (AMD EPYC).", "r²SCAN single points without a core hole and with each, in VASP, from a semilocal warm-up, 4 runs (144 to 145 atoms): 468 to 1,148 s each on 16 vCPUs (AMD EPYC, Intel Xeon).", "HSE06 single point without a core hole, in VASP, from a semilocal warm-up, 3 runs (144 to 145 atoms): 1,096 to 2,131 s each on 16 vCPUs (AMD EPYC, Intel Xeon).", "HSE06 single point with a core hole, in VASP, from a semilocal warm-up, 7 runs (144 to 145 atoms): 1,254 to 13,012 s each on 16 vCPUs (AMD EPYC, Intel Xeon).", "PBEsol single points without a core hole and with each, in VASP, from a semilocal warm-up, 4 runs (144 to 145 atoms): 370 to 1,492 s each on 16 vCPUs (AMD EPYC).", "PBEsol single point without a core hole, in VASP, from a semilocal warm-up (144 atoms): 222 s on 16 vCPUs (AMD EPYC)."]}